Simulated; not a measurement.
{"formula": "Se2IBr", "space_group": "C2/c", "property": "relaxed structure and formation energy", "method": {"name": "r²SCAN+rVV10", "program": "dft", "known_error": "On layered crystals in our tests, it missed measured formation enthalpies by 0.08 eV per atom and volumes by 1.9% on average. Its competing phases and elements may have used any of our builds. Put on one zero, their energies agreed within 0.13 meV per atom in nine of ten, but about one magnetic run in fifty ended in another state."}, "notes": ["A learned potential took the relaxation's first steps, and DFT finished it. No distortion of lower symmetry was looked for, except any that an order of spins or orbitals brings, so the crystal may be unstable against one.", "The values with spin–orbit coupling rest on a further run, with no atom moved. All the others leave it out.", "The hull is built from a list of measured and predicted phases of these elements, in the same method. Most of those were relaxed by a learned potential and then loosely by DFT, which in a few left the potential's cell as it was.", "Our list of phases has no other structure of this formula, so none was compared."], "caution": "Some of these results are doubtful; see the notes after them.", "structure": {"cell": {"a": 8.581, "b": 8.247, "c": 8.186, "beta": 91.49}, "sites": [["Se", "8f", 0.2436, 0.1186, 0.45], ["I", "4e", 0, 0.6329, 0.25], ["Br", "4e", 0, 0.139, 0.25]], "relaxed_in": "r²SCAN+rVV10", "before_relaxation": {"source": "a calculated one from the Alexandria database", "space_group": "C2/c", "cell": {"a": 8.578, "b": 10.528, "c": 7.989, "beta": 92.72}, "sites": [["Se", "8f", 0.2476, 0.1427, 0.4588], ["I", "4e", 0, 0.647, 0.25], ["Br", "4e", 0, 0.1488, 0.25]]}}, "values": {"formation_energy_eV_per_atom": 0.033, "energy_above_hull_meV_per_atom": 84, "cohesive_energy_eV_per_atom": 2.05, "band_gap_eV": 0.75, "gap_is_direct": false, "least_direct_gap_eV": 0.82, "density_g_per_cm3": 4.18, "volume_Å3_per_atom": 36.19, "magnetic_order": "none", "formation_energy_with_spin_orbit_eV_per_atom": 0.032, "band_gap_with_spin_orbit_eV": 0.74, "least_direct_gap_with_spin_orbit_eV": 0.81, "dimensions_of_bonding": 2, "is_polar": false, "nearest_neighbours_Å": {"Se–Se": 2.32, "Se–Br": 2.63, "Se–I": 2.78}, "neighbours": {"Se": "1 Se at 2.32 Å, 1 Br at 2.63 Å and 1 I at 2.78 Å", "I": "2 Se at 2.78 Å (175° apart)", "Br": "2 Se at 2.63 Å (173° apart)"}, "lowest_mixture_of_other_formulas": [{"formula": "Se", "share_of_atoms": 0.446}, {"formula": "I7Br", "space_group": "Cm", "share_of_atoms": 0.286, "formation_energy_eV_per_atom": -0.033, "structure_is_from": "our own calculations"}, {"formula": "SeBr4", "space_group": "C2/c", "share_of_atoms": 0.268, "formation_energy_eV_per_atom": -0.154, "structure_is_by_analogy": true}], "energy_above_that_mixture_meV_per_atom": 84}, "notes_on_the_results": {"notes": ["The crystal's relaxation moved far from the starting structure.", "The strongest bonds, judged by their lengths, form layers, and the shortest contact between those is Se–I at 3.86 Å.", "The formation energy is relative to trigonal Se, solid I₂ and solid Br₂.", "No moments survive from a start with parallel spins.", "The band gap is indirect, from the zone-boundary point k = (0.5, 0.5, −0.5) to Γ. The least direct gap lies at Γ. Here k is in the reciprocal axes of the conventional cell.", "At its size, the gap in r²SCAN+rVV10 is typically 20 to 40% too narrow, by our tests, and can be under half the real one."]}, "run_times": {"relaxation_and_ground_state": ["The learned potential PET-MAD, first guess at the structure, which DFT may not use (8 atoms): 18 s on 4 vCPUs (AMD EPYC).", "r²SCAN+rVV10 single point, 2 runs (8 atoms): 15 s (45 k-points) and 26 s (32 k-points, spin-polarised) on 4 vCPUs (Intel Xeon).", "r²SCAN+rVV10 relaxation (8 atoms, 32 k-points, 14 steps): 69 s on 4 vCPUs (Intel Xeon).", "r²SCAN+rVV10 relaxation, 2 runs (8 atoms): 19 s (72 k-points, 10 steps) and 20 s (147 k-points, 8 steps) on 16 vCPUs.", "r²SCAN+rVV10 single point with band energies, 2 runs (8 atoms, 96 k-points): 6 s (bands at 150 k-points) and 9 s (bands at 53 k-points) on 16 vCPUs.", "r²SCAN+rVV10 single point with band energies, 2 runs (8 atoms, 96 k-points, bands at 15 k-points): 16 to 20 s each on 4 vCPUs (Intel Xeon).", "r²SCAN+rVV10+SOC single point with band energies (8 atoms, 45 k-points, bands at 11 k-points): 10 s on 16 vCPUs (Intel Xeon).", "Together these used 28 vCPU-minutes."]}}